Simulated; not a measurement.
{"formula": "TaNbC2", "space_group": "R3m", "property": "relaxed structure and formation energy", "method": {"name": "r²SCAN", "program": "dft", "known_error": "On alloys and other crystals with few anions or none in our tests, it missed measured formation enthalpies by 0.05 eV per atom and volumes by 1.5% on average. Its competing phases and elements may have used any of our builds. Put on one zero, their energies agreed within 0.13 meV per atom in nine of ten, but about one magnetic run in fifty ended in another state."}, "notes": ["A learned potential took the relaxation's first steps, and DFT finished it. No distortion of lower symmetry was looked for, except any that an order of spins or orbitals brings, so the crystal may be unstable against one.", "The values with spin–orbit coupling rest on a further run, with no atom moved. All the others leave it out.", "The hull is built from a list of measured and predicted phases of these elements, in the same method. Most of those were relaxed by a learned potential and then loosely by DFT, which in a few left the potential's cell as it was.", "In our tests the cohesive energies of 22 transition metals missed by 0.4 eV per atom on average, and a compound carries its elements' errors in proportion.", "The states at the Fermi level are averaged over about 0.1 eV.", "A label such as C1 counts that element's sites, in the structure's order.", "The formation energy is relative to bcc Ta, bcc Nb and graphite."], "values": {"formation_energy_eV_per_atom": -0.614, "energy_above_hull_meV_per_atom": 72, "cohesive_energy_eV_per_atom": 8.02, "band_gap_eV": 0.0, "states_at_fermi_level_per_eV_per_atom": 0.07, "unenhanced_sommerfeld_coefficient_mJ_per_K2_per_mol_of_atoms": 0.15, "density_g_per_cm3": 10.86, "volume_Å3_per_atom": 11.39, "magnetic_order": "none", "formation_energy_with_spin_orbit_eV_per_atom": -0.612, "band_gap_with_spin_orbit_eV": 0.0, "states_at_fermi_level_with_spin_orbit_per_eV_per_atom": 0.07, "dimensions_of_bonding": 3, "is_polar": true, "nearest_neighbours_Å": {"Ta–C": 2.17, "Nb–C": 2.23}, "neighbours": {"Ta": "6 C (3 at 2.17 and 3 at 2.28 Å), 4 Nb (1 at 2.88 and 3 at 3.10 Å) and 6 Ta at 3.12 Å [TaC₆ octahedron]", "Nb": "6 C (3 at 2.23 and 3 at 2.34 Å), 4 Ta (1 at 2.88 and 3 at 3.10 Å) and 6 Nb at 3.12 Å [NbC₆ trigonal prism]", "C1": "3 Ta at 2.28 Å and 3 Nb at 2.34 Å", "C2": "3 Ta at 2.17 Å and 3 Nb at 2.23 Å"}, "lowest_mixture_of_other_formulas": [{"formula": "Ta3Nb5C8", "space_group": "P2/m", "share_of_atoms": 0.8, "formation_energy_eV_per_atom": -0.67, "structure_is_from": "our own calculations"}, {"formula": "TaC", "space_group": "Fm-3m", "share_of_atoms": 0.2, "formation_energy_eV_per_atom": -0.688, "structure_is_from": "the Materials Project"}], "energy_above_that_mixture_meV_per_atom": 60}, "structure": {"cell": {"a": 3.118, "c": 16.231}, "sites": [["Ta", "3a", 0, 0, 0], ["Nb", "3a", 0, 0, 0.1777], ["C", "3a", 0, 0, 0.4193], ["C", "3a", 0, 0, 0.5919]], "relaxed_in": "r²SCAN", "before_relaxation": {"source": "a calculated one from the Alexandria database", "space_group": "R3m", "cell": {"a": 3.134, "c": 16.306}, "sites": [["Ta", "3a", 0, 0, 0], ["Nb", "3a", 0, 0, 0.178], ["C", "3a", 0, 0, 0.4194], ["C", "3a", 0, 0, 0.5916]]}}, "notes_on_the_results": {"notes": ["Through its 6 C, Ta shares a face with 1 Nb, edges with 6 Ta and 3 Nb, and corners with 9 Nb. Through its 6 C, Nb shares a face with 1 Ta, edges with 3 Ta and 6 Nb, and corners with 9 Ta.", "The crystal lies 72 meV per atom above another structure of this formula, one from our own calculations in space group P6_3/mmc. That structure has a formation energy of −0.686 eV per atom and 11.2 Å³ per atom, and is listed with 8 atoms in its primitive cell. On its own mesh of k-points, that structure's gap is zero in r²SCAN.", "No lower state came from starting with parallel spins.", "It has no gap, as the valence and conduction bands overlap, by at least 0.58 eV.", "With spin–orbit coupling it has no gap, as the valence and conduction bands overlap by at least 0.47 eV. Without it there is none, as they overlap by at least 0.58 eV. The two overlaps come from different k-points, so a change in them needn't all be the coupling's."]}, "run_times": {"relaxation_and_ground_state": ["The learned potential PET-MAD, first guess at the structure, which DFT may not use (4 atoms): 10 s on 4 vCPUs (AMD EPYC).", "r²SCAN single point, 4 runs (4 atoms): from 6 s (864 k-points, light settings) to 12 s (864 k-points, spin-polarised, light settings) on 4 vCPUs (AMD EPYC), summing to 33 s.", "r²SCAN relaxation (4 atoms, 864 k-points, 6 steps): 16 s on 4 vCPUs (AMD EPYC).", "r²SCAN relaxation (4 atoms, 4,624 k-points, 5 steps): 12 s on 16 vCPUs (AMD EPYC).", "r²SCAN single point with band energies, 3 runs (4 atoms, 1,323 k-points): from 10 s (bands at 18 k-points) to 18 s (bands at 438 k-points) on 4 vCPUs (AMD EPYC), summing to 38 s.", "r²SCAN single point with band energies (4 atoms, 1,323 k-points, bands at 1,806 k-points): 11 s on 16 vCPUs (AMD EPYC).", "r²SCAN single point with density of states (4 atoms, 2,916 k-points): 23 s on 4 vCPUs (AMD EPYC).", "r²SCAN+SOC single point with density of states (4 atoms, 2,916 k-points): 15 s on 16 vCPUs (AMD EPYC).", "r²SCAN+SOC single point with band energies (4 atoms, 2,916 k-points, bands at 11 k-points): 16 s on 16 vCPUs (AMD EPYC).", "Together these used 22 vCPU-minutes."]}}